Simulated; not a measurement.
{"formula": "Cs2U3PuO12", "space_group": "R-3m", "property": "magnetic ground state among collinear orders", "method": {"name": "r²SCAN", "program": "dft", "known_error": "On compounds of Ce, Yb and the actinides in our tests, it told rightly whether a magnet has a net moment or is an antiferromagnet in 29 of 41, and gave moments to 30 of 43 that have no magnetic order."}, "notes": ["The moments are spins alone, and a site's is that within a sphere whose radius is about 0.4 of its atom's shortest bond.", "The values with spin–orbit coupling rest on a further run, with no atom moved and the spins started along c. All the others leave it out. A small change in an actinide's spin doesn't show that the coupling matters little.", "A partly filled 5f shell has several states in r²SCAN, and a calculation can end in one that is up to 0.1 eV per atom above the lowest, with another gap and another ranking of the magnetic orders.", "The moments on plutonium are the spins alone, without the orbital moment, which opposes the spin and is usually as large or larger. The real moments on plutonium, and their order, may be quite different, or they may vanish.", "r²SCAN puts the filled 5f levels of plutonium too high and the empty ones too low, so the real gap may be much wider than r²SCAN's, as it was by 1.5 to 2 eV in our tests of three dioxides.", "The ground state's two gaps alone don't show whether spin–orbit coupling has inverted the bands.", "With spin–orbit coupling a gap in r²SCAN is usually too narrow, unless the bands are inverted, so it needn't be nearer the real one than the gap without."], "caution": "Some of these results are doubtful; see the notes after them.", "structure": {"cell": {"a": 7.968, "c": 19.279}, "sites": [["Cs", "6c", 0, 0, 0.3785], ["U", "9d", 0.5, 0, 0.5], ["Pu", "3a", 0, 0, 0], ["O", "18h", 0.1268, 0.8732, 0.1862], ["O", "18h", 0.1318, 0.8682, 0.9344]], "relaxed_in": "r²SCAN", "starting_structure": "a calculated one from the Alexandria database"}, "values": {"magnetic_order": "ferromagnetic", "kind_of_order_is_decided_in_this_method": false, "net_moment_μB_per_formula_unit": 4.0, "magnetisation_T": 0.13, "site_moments_μB": {"Pu": 3.52}, "with_spin_orbit": {"sizes_of_spin_moments_μB": {"Pu": 3.32}, "net_spin_moment_μB_per_formula_unit": 3.8}, "without_it_on_the_same_k_points": {"sizes_of_spin_moments_μB": {"Pu": 3.52}, "net_spin_moment_μB_per_formula_unit": 4.0}, "list_of_orders": [{"order": "parallel spins", "energy_meV_per_magnetic_atom": 0}, {"order": "spins opposed in 1/3 of the Pu–Pu pairs at 7.90 Å", "energy_meV_per_magnetic_atom": 0.3}, {"order": "spins opposed in 2/3 of the Pu–Pu pairs at 7.90 Å", "energy_meV_per_magnetic_atom": 0.6}, {"order": "spins opposed in all of the Pu–Pu pairs at 7.90 Å", "energy_meV_per_magnetic_atom": 0.8}]}, "ground_state": {"method": "r²SCAN", "program": "dft", "energy_above_hull_meV_per_atom": 22}, "notes_on_the_results": {"notes": ["By their coarse meshes of k-points, the list's energies can be several meV off.", "The magnetic order is undecided, since the lowest states are too close to rank with confidence. One of them has opposed spins and no net moment, and the values are for another. The spins lie 7.9 Å or more apart and hardly couple, so they would be paramagnetic at all but the lowest temperatures.", "This is the lowest state found from four collinear starts. The list's distances and energies, per Pu, are from rougher runs with fewer k-points, on the structure relaxed from parallel spins. With the full k-points, and relaxed only where that promised a gain, the best other state lies 0.3 meV per Pu higher."]}}